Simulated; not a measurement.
{"formula": "Ag2MgScF7", "space_group": "Imm2", "property": "surface energy and band edges", "of": {"face": "(1 0 1)", "terminations": ["half a plane of F, with 2 F at 0.27 Å and 2 F at 0.79 Å beneath it as cut", "half a plane of F, with F at 0.30 Å and Ag at 1.06 Å beneath it as cut"]}, "method": {"name": "r²SCAN on a slab", "program": "dft"}, "notes": ["The cut leaves half of one plane on each side, and a face that ends in a whole plane can have very different values.", "The cut breaks 16.0 Ag–F (2.35 to 2.68 Å), 3.6 Mg–F (1.94 to 1.98 Å) and 1.8 Sc–F (2.00 Å) bonds per nm², for the two new faces together.", "The slab's two sides differ, so its energy and stress are their means, and any pair of numbers is in the order of the terminations.", "The slab is bare and stoichiometric. A learned potential (PET-OMat) chose its cut.", "The remaining notes are on the crystal's structure and ground state.", "r²SCAN puts Cu's and Ag's filled d levels too high, so such a compound's gap is typically 1 to 2 eV too narrow, and can close."], "caution": "Some of these results are doubtful; see the notes after them.", "structure": {"cell": {"a": 7.408, "b": 10.487, "c": 7.779}, "sites": [["Ag", "4c", 0.2431, 0, 0], ["Ag", "4d", 0, 0.2632, 0.2132], ["Mg", "4c", 0.2483, 0, 0.4644], ["Sc", "4d", 0, 0.2482, 0.7166], ["F", "2a", 0, 0, 0.3841], ["F", "2b", 0, 0.5, 0.0402], ["F", "4d", 0, 0.1535, 0.9452], ["F", "4d", 0, 0.349, 0.4921], ["F", "8e", 0.1983, 0.1325, 0.6393], ["F", "8e", 0.1995, 0.3674, 0.7884]], "relaxed_in": "r²SCAN", "starting_structure": "a calculated one from the Materials Cloud three-dimensional crystals database, as copied in the data set Massive Atomic Diversity", "slab": {"atoms": 132, "thickness_A": 16.1, "surface_cell": {"a": 7.51, "b": 15.01, "gamma": 91.4}}}, "values": {"mean_surface_energy_J_per_m2": null, "ionisation_energy_eV": null, "electron_affinity_eV": null}, "ground_state": {"method": "r²SCAN", "program": "dft", "energy_above_hull_meV_per_atom": 8, "magnetic_order": "none"}, "notes_on_the_results": {"notes": ["As cut, the slab has an electric field inside, from a polar cut or from charge that passes between its sides, and it wasn't relaxed. Another termination of this face needn't have one. Such a field tilts a slab's levels, and makes its energy depend on its thickness. So its figures are unreliable, and none is given as a value."], "on_the_method": {"known_error": "None applies, since it gives no value."}}, "run_times": {"this_property": ["The learned potential PET-OMat, first guess at the structure, which DFT may not use (22 atoms): 15 s on 4 vCPUs (AMD EPYC).", "The learned potential PET-OMat, screening and relaxations of candidate slabs, 5 runs (at most 128 atoms): from 2.6 min (1 face) to 15 min (12 faces) on 16 vCPUs (AMD EPYC), summing to 32 min.", "r²SCAN single point, 29 runs: from 15 s (44 atoms, 24 k-points) to 10 min (154 atoms, 32 k-points, cell with vacuum) on 16 vCPUs (AMD EPYC), summing to 56 min.", "r²SCAN single point, 6 runs (22 atoms): from 19 s (36 k-points) to 42 s (90 k-points) on 4 vCPUs (AMD EPYC), summing to 2.6 min.", "r²SCAN relaxation in a fixed cell, 4 runs (6 k-points, cell with vacuum): from 2.3 min (88 atoms, 12 steps) to 3.9 min (132 atoms, 9 steps) on 16 vCPUs (AMD EPYC), summing to 12 min.", "r²SCAN single point with band energies, 2 runs (132 atoms, 6 k-points, bands at 17 k-points, cell with vacuum): 3.6 to 3.9 min each on 16 vCPUs (AMD EPYC).", "r²SCAN single point with band energies (22 atoms, 3×3×3 k-mesh, bands at 1 k-point): 14 s on 4 vCPUs (AMD EPYC).", "HSE06 single point with band energies (22 atoms, 3×3×3 k-mesh, bands at 1 k-point): 41 s on 16 vCPUs (AMD EPYC).", "Together these used 29 vCPU-hours.", "These runs were for 12 cuts of its faces together."]}}